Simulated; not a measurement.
{"formula": "RhAuZn2", "space_group": "P4/mmm", "property": "relaxed structure and formation energy", "method": {"name": "r²SCAN", "program": "dft", "known_error": "On alloys and other crystals with few anions or none in our tests, it missed measured formation enthalpies by 0.05 eV per atom and volumes by 1.5% on average. Its competing phases and elements may have used any of our builds. Put on one zero, their energies agreed within 0.13 meV per atom in nine of ten, but about one magnetic run in fifty ended in another state."}, "notes": ["A learned potential took the relaxation's first steps, and DFT finished it. No distortion of lower symmetry was looked for, except any that an order of spins or orbitals brings, so the crystal may be unstable against one.", "The values with spin–orbit coupling rest on a further run, with no atom moved. All the others leave it out.", "The hull is built from a list of measured and predicted phases of these elements, in the same method. Most of those were relaxed by a learned potential and then loosely by DFT, which in a few left the potential's cell as it was.", "In our tests the cohesive energies of 22 transition metals missed by 0.4 eV per atom on average, and a compound carries its elements' errors in proportion.", "The states at the Fermi level are averaged over about 0.1 eV.", "The formation energy is relative to fcc Rh, fcc Au and hcp Zn."], "caution": "Some of these results are doubtful; see the notes after them.", "structure": {"cell": {"a": 3.142, "c": 5.825}, "sites": [["Rh", "1a", 0, 0, 0], ["Au", "1b", 0, 0, 0.5], ["Zn", "2h", 0.5, 0.5, 0.231]], "relaxed_in": "r²SCAN", "before_relaxation": {"source": "a calculated one from the Open Quantum Materials Database", "space_group": "P4/mmm", "cell": {"a": 3.175, "c": 5.912}, "sites": [["Rh", "1a", 0, 0, 0], ["Au", "1b", 0, 0, 0.5], ["Zn", "2h", 0.5, 0.5, 0.2303]]}}, "values": {"formation_energy_eV_per_atom": -0.383, "energy_above_hull_meV_per_atom": 23, "cohesive_energy_eV_per_atom": 3.33, "band_gap_eV": 0.0, "states_at_fermi_level_per_eV_per_atom": 0.32, "unenhanced_sommerfeld_coefficient_mJ_per_K2_per_mol_of_atoms": 0.75, "density_g_per_cm3": 12.43, "volume_Å3_per_atom": 14.38, "magnetic_order": "none", "formation_energy_with_spin_orbit_eV_per_atom": -0.387, "band_gap_with_spin_orbit_eV": 0.0, "states_at_fermi_level_with_spin_orbit_per_eV_per_atom": 0.32, "dimensions_of_bonding": 3, "is_polar": false, "nearest_neighbours_Å": {"Rh–Zn": 2.6, "Au–Zn": 2.72}, "neighbours": {"Rh": "8 Zn at 2.60 Å and 2 Au at 2.91 Å", "Au": "8 Zn at 2.72 Å, 2 Rh at 2.91 Å and 4 Au at 3.14 Å", "Zn": "4 Rh at 2.60 Å, 6 Zn (1 at 2.69, 1 at 3.13 and 4 at 3.14 Å) and 4 Au at 2.72 Å"}, "shortest_distances_of_other_pairs_Å": {"Rh–Rh": 3.14}, "lowest_mixture_of_other_formulas": [{"formula": "Rh2AuZn3", "space_group": "Cmmm", "share_of_atoms": 0.75, "formation_energy_eV_per_atom": -0.436, "structure_is_by_analogy": true}, {"formula": "AuZn", "space_group": "P2_13", "share_of_atoms": 0.25, "formation_energy_eV_per_atom": -0.232, "structure_is_by_analogy": true}], "energy_above_that_mixture_meV_per_atom": 2}, "notes_on_the_results": {"notes": ["In a separate calculation of its elastic constants at 0 K, a strain lowered the structure's energy, so it came out mechanically unstable. These values are for it undistorted.", "The crystal lies 23 meV per atom above another structure of this formula, one from OQMD in space group P4/mmm too but with its atoms arranged differently. That structure has a formation energy of −0.406 eV per atom and 14.3 Å³ per atom, and is listed with 4 atoms in its primitive cell. On its own mesh of k-points, that structure's gap is zero in r²SCAN.", "The AuZn in the mixture lies 10 meV per atom below a measured form, which is in space group Pm-3m (COD 1510322).", "No lower state came from starting with parallel spins."]}, "run_times": {"relaxation_and_ground_state": ["The learned potential PET-MAD, first guess at the structure, which DFT may not use (4 atoms): 18 s on 4 vCPUs (AMD EPYC).", "r²SCAN single point, 4 runs (4 atoms): from 5 s (512 k-points, light settings) to 7 s (512 k-points, spin-polarised, light settings) on 4 vCPUs (AMD EPYC), summing to 25 s.", "r²SCAN relaxation (4 atoms, 648 k-points, 4 steps): 9 s on 4 vCPUs (AMD EPYC).", "r²SCAN relaxation (4 atoms, 3,600 k-points, 5 steps): 12 s on 16 vCPUs (AMD EPYC).", "r²SCAN single point with band energies (4 atoms, 810 k-points, bands at 337 k-points): 9 s on 4 vCPUs (AMD EPYC).", "r²SCAN single point with density of states (4 atoms, 2,744 k-points): 17 s on 4 vCPUs (AMD EPYC).", "r²SCAN+SOC single point with density of states (4 atoms, 2,744 k-points): 15 s on 16 vCPUs (AMD EPYC).", "Together these used 12 vCPU-minutes."]}}